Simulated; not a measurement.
{"formula": "Pd2Au13", "space_group": "P-1", "property": "Mössbauer parameters", "of": {"nucleus": "197Au"}, "method": {"name": "r²SCAN", "program": "dft", "known_error": "Those of linear gold(I) were 11 to 38% too small, and those of square-planar gold(III) up to 1.9 mm/s off, most of all where the measured one is near zero."}, "notes": ["Spin–orbit coupling is left out, which can move the gradients at and beside Au. In our tests it moved some heavy elements' by next to nothing, and Bi's in Bi₂Se₃ by over half."], "caution": "Some of these results are doubtful; see the notes after them.", "structure": {"cell": {"a": 4.995, "b": 7.101, "c": 7.674, "alpha": 72.05, "beta": 83.82, "gamma": 90.15}, "sites": [["Pd", "2i", 0.0678, 0.1339, 0.6004], ["Au", "1a", 0, 0, 0], ["Au", "2i", 0.1324, 0.2611, 0.2065], ["Au", "2i", 0.1991, 0.3981, 0.7998], ["Au", "2i", 0.2642, 0.5319, 0.4011], ["Au", "2i", 0.3329, 0.6659, 0.9987], ["Au", "2i", 0.396, 0.8032, 0.5964], ["Au", "2i", 0.4656, 0.9318, 0.2021]], "relaxed_in": "r²SCAN", "starting_structure": "a calculated one from the Alexandria database"}, "values": {"sites": {"Au1": {"isomer_shift_mm_per_s": null, "quadrupole_splitting_mm_per_s": -0.29, "Vzz_1e21_V_per_m2": -2.76, "asymmetry": 0.12, "Vzz_axis": "towards a neighbouring Pd"}, "Au2": {"isomer_shift_mm_per_s": null, "quadrupole_splitting_mm_per_s": -0.13}, "Au3": {"isomer_shift_mm_per_s": null, "quadrupole_splitting_mm_per_s": -0.17}, "Au4": {"isomer_shift_mm_per_s": null, "quadrupole_splitting_mm_per_s": 0.14}, "Au5": {"isomer_shift_mm_per_s": null, "quadrupole_splitting_mm_per_s": -0.12}, "Au6": {"isomer_shift_mm_per_s": null, "quadrupole_splitting_mm_per_s": -0.22, "Vzz_1e21_V_per_m2": -1.98, "asymmetry": 0.36, "Vzz_axis": "at 22° to its shortest bond (to Au)"}, "Au7": {"isomer_shift_mm_per_s": null, "quadrupole_splitting_mm_per_s": -0.21, "Vzz_1e21_V_per_m2": -1.89, "asymmetry": 0.49, "Vzz_axis": "at 82° to its shortest bond (to Au)"}}}, "ground_state": {"method": "r²SCAN", "program": "dft", "energy_above_hull_meV_per_atom": 3, "magnetic_order": "none"}, "notes_on_the_results": {"notes": ["The parameters are for atoms at rest. Velocities are for the γ ray of 77.3 keV. The splitting has the sign of eQVzz, for the ground level's tabulated quadrupole moment Q of +547 mb (Stone, IAEA, INDC(NDS)-0833, 2021). A site's number counts its element's sites in the structure's order.", "At Au1 the isomer shift comes out as −0.65 mm/s.", "At Au1, a coarser mesh of k-points changes the quadrupole splitting by 0.03 mm/s.", "At Au2 the isomer shift comes out as −0.54 mm/s.", "At Au2, a coarser mesh of k-points changes the quadrupole splitting by 0.04 mm/s.", "So its gradient, in 10²¹ V/m², isn't given as a value: Vzz = −1.21 at 27° to its shortest bond (to Pd) and η = 0.38.", "At Au3 the isomer shift comes out as −0.75 mm/s.", "At Au3, a coarser mesh of k-points changes the quadrupole splitting by 0.05 mm/s.", "So its gradient, in 10²¹ V/m², isn't given as a value: Vzz = −1.49 along its bonds to Au and Pd and η = 0.60.", "At Au4 the isomer shift comes out as −0.67 mm/s.", "At Au4, a coarser mesh of k-points changes the quadrupole splitting by 0.06 mm/s.", "At Au4 the asymmetry is so near 1 that the quadrupole splitting and Vzz have no sign.", "So its gradient, in 10²¹ V/m², isn't given as a value: Vzz = ±1.19 and η = 0.98.", "At Au5 the isomer shift comes out as −0.90 mm/s.", "At Au5, a coarser mesh of k-points changes the quadrupole splitting by 0.05 mm/s.", "So its gradient, in 10²¹ V/m², isn't given as a value: Vzz = −1.07 towards a neighbouring Au and η = 0.71.", "At Au6 the isomer shift comes out as −0.51 mm/s.", "At Au6, a coarser mesh of k-points changes the quadrupole splitting by 0.05 mm/s.", "At Au7 the isomer shift comes out as −0.63 mm/s.", "At Au7, a coarser mesh of k-points changes the quadrupole splitting by 0.03 mm/s.", "By Löwdin's projections in the DFT code, Au1's d orbitals hold 9.77 electrons, and dxy + dx²−y² − (dxz + dyz)/2 − dz² is 0.00, with z along the axis of Vzz; Au6's d orbitals hold 9.77 electrons, and dxy + dx²−y² − (dxz + dyz)/2 − dz² is 0.00, with z along the axis of Vzz; Au7's d orbitals hold 9.77 electrons, and dxy + dx²−y² − (dxz + dyz)/2 − dz² is 0.00, with z along the axis of Vzz. These counts move charge from anions to cations, so they compare only between sites with like neighbours, and to about 0.03 electron. A positive imbalance makes Vzz more positive, but uneven p orbitals, which aren't counted, often outweigh it.", "The isomer shift is against a source in Pt, from the density at the nucleus by a straight line that is fitted to the measured shifts of 12 sites. It misses those by nearly a fifth of their range, so the shift isn't given as a value."]}, "run_times": {"this_property": ["r²SCAN single point with electric field gradients (15 atoms, 792 k-points): 1.9 min on 16 vCPUs (Intel Xeon).", "r²SCAN single point with electric field gradients on a coarser k-mesh as a check (15 atoms, 350 k-points): 60 s on 16 vCPUs (Intel Xeon).", "r²SCAN single point (15 atoms, 360 k-points): 97 s on 16 vCPUs (Intel Xeon).", "Together these used 72 vCPU-minutes."]}}